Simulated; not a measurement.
{"formula": "Sr7Al4Si9", "space_group": "Fmm2", "property": "electric field gradients and quadrupole couplings", "method": {"name": "r²SCAN", "program": "dft", "known_error": "In our tests on 74 crystals, 83 quadrupole couplings of various elements lay typically 10% from the measured ones, and within 25% four times in five, though small ones can be far off."}, "notes": ["The gradients are for atoms at rest. Vzz is the tensor's principal value of largest size. A coupling is the size of eQVzz/h, for the isotope's tabulated quadrupole moment Q (Stone, IAEA, INDC(NDS)-0833, 2021). A site's number counts its element's sites in the structure's order."], "values": {"sites": {"Sr1": {"Vzz_1e21_V_per_m2": 5.4, "asymmetry": 0.75, "isotope": "87Sr", "quadrupole_coupling_size_MHz": 39.8, "highest_NQR_line_MHz": 6.32}, "Sr2": {"Vzz_1e21_V_per_m2": 1.1, "asymmetry": 0.13, "isotope": "87Sr", "quadrupole_coupling_size_MHz": 8.13, "highest_NQR_line_MHz": 1.35}, "Sr3": {"Vzz_1e21_V_per_m2": -1.87, "asymmetry": 0.68, "isotope": "87Sr", "quadrupole_coupling_size_MHz": 13.8, "highest_NQR_line_MHz": 2.21}, "Al1": {"Vzz_1e21_V_per_m2": 0.79, "asymmetry": 0.64, "Vzz_axis": "at 85° to its shortest bond (to Si)", "isotope": "27Al", "quadrupole_coupling_size_MHz": 2.8, "highest_NQR_line_MHz": 0.786}, "Al2": {"Vzz_1e21_V_per_m2": 2.28, "asymmetry": 0.63, "Vzz_axis": "along a", "isotope": "27Al", "quadrupole_coupling_size_MHz": 8.07, "highest_NQR_line_MHz": 2.27}, "Si1": {"Vzz_1e21_V_per_m2": 3.58, "asymmetry": 0.33}, "Si2": {"Vzz_1e21_V_per_m2": 3.28, "asymmetry": 0.02}, "Si3": {"Vzz_1e21_V_per_m2": 2.16, "asymmetry": 0.53}, "Si4": {"Vzz_1e21_V_per_m2": 2.02, "asymmetry": 0.15}, "Si5": {"Vzz_1e21_V_per_m2": 3.85, "asymmetry": 0.63}}}, "structure": {"cell": {"a": 9.813, "b": 24.914, "c": 8.251}, "sites": [["Sr", "4a", 0, 0, 0], ["Sr", "8b", 0.25, 0.25, 0.0713], ["Sr", "16e", 0.2238, 0.1016, 0.3289], ["Al", "8c", 0, 0.0626, 0.6292], ["Al", "8c", 0, 0.2011, 0.8268], ["Si", "4a", 0, 0, 0.3903], ["Si", "8c", 0, 0.1446, 0.0671], ["Si", "8c", 0, 0.1573, 0.5677], ["Si", "8c", 0, 0.2013, 0.31], ["Si", "8d", 0.1925, 0, 0.5962]], "relaxed_in": "r²SCAN", "starting_structure": "a guess, made by putting other elements into a known structure and scaling its cell"}, "ground_state": {"method": "r²SCAN", "program": "dft", "energy_above_hull_meV_per_atom": 22, "magnetic_order": "none"}, "notes_on_the_results": {"notes": ["By Löwdin's projections, Al1's p orbital along the axis of Vzz holds 0.75 electrons, and the two across it 0.69 each on average; Al2's p orbital along the axis of Vzz holds 0.78 electrons, and the two across it 0.71 each on average. These counts move charge from anions to cations, so they compare only between sites with like neighbours, and to about 0.03 electron. In our tests an imbalance of under 0.2 electron followed the gradient poorly.", "At Sr1, Sr2, Sr3, Si1, Si2, Si3, Si4 and Si5, a coarser mesh of k-points may change the gradient by up to a quarter, or by 0.04 × 10²¹ V/m² where it is small."]}, "run_times": {"this_property": ["r²SCAN single point with electric field gradients, 2 runs (20 atoms): 17 s (189 k-points) and 30 s (384 k-points) on 16 vCPUs (AMD EPYC).", "r²SCAN single point (20 atoms, 189 k-points): 24 s on 16 vCPUs (AMD EPYC).", "Together these used 19 vCPU-minutes."]}}